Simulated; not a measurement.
{"formula": "Ca4Ag2In", "space_group": "P6_3/mmc", "property": "relaxed structure and formation energy", "method": {"name": "r²SCAN", "program": "dft", "known_error": "On alloys and other crystals with few anions or none in our tests, it missed measured formation enthalpies by 0.05 eV per atom and volumes by 1.5% on average. Its competing phases and elements may have used any of our builds. Put on one zero, their energies agreed within 0.13 meV per atom in nine of ten, but about one magnetic run in fifty ended in another state."}, "notes": ["A learned potential took the relaxation's first steps, and DFT finished it. No distortion of lower symmetry was looked for, except any that an order of spins or orbitals brings, so the crystal may be unstable against one.", "The hull is built from a list of measured and predicted phases of these elements, in the same method. Most of those were relaxed by a learned potential and then loosely by DFT, which in a few left the potential's cell as it was.", "In our tests the cohesive energies of 22 transition metals missed by 0.4 eV per atom on average, and a compound carries its elements' errors in proportion.", "The states at the Fermi level are averaged over about 0.1 eV.", "A label such as Ca1 counts that element's sites, in the structure's order.", "The formation energy is relative to fcc Ca, fcc Ag and tetragonal In.", "Our list of phases has no other structure of this formula, so none was compared."], "structure": {"cell": {"a": 5.4, "c": 15.745}, "sites": [["Ca", "2a", 0, 0, 0], ["Ca", "2c", "1/3", "2/3", 0.25], ["Ca", "4f", "1/3", "2/3", 0.635], ["Ag", "4f", "1/3", "2/3", 0.0533], ["In", "2b", 0, 0, 0.25]], "relaxed_in": "r²SCAN", "before_relaxation": {"source": "a calculated one from the Alexandria database", "space_group": "P6_3/mmc", "cell": {"a": 5.427, "c": 15.847}, "sites": [["Ca", "2a", 0, 0, 0], ["Ca", "2c", "1/3", "2/3", 0.25], ["Ca", "4f", "1/3", "2/3", 0.6358], ["Ag", "4f", "1/3", "2/3", 0.0548], ["In", "2b", 0, 0, 0.25]]}}, "values": {"formation_energy_eV_per_atom": -0.317, "energy_above_hull_meV_per_atom": 62, "cohesive_energy_eV_per_atom": 2.67, "band_gap_eV": 0.0, "states_at_fermi_level_per_eV_per_atom": 0.68, "unenhanced_sommerfeld_coefficient_mJ_per_K2_per_mol_of_atoms": 1.61, "density_g_per_cm3": 4.1, "volume_Å3_per_atom": 28.41, "magnetic_order": "none", "dimensions_of_bonding": 3, "is_polar": false, "nearest_neighbours_Å": {"Ca–Ag": 2.96, "Ca–In": 3.12}, "neighbours": {"Ca1": "6 Ag at 3.23 Å, 6 Ca at 3.77 Å and 2 In at 3.94 Å", "Ca2": "2 Ag at 3.10 Å, 3 In at 3.12 Å and 6 Ca at 3.61 Å", "Ca3": "4 Ag (1 at 2.96 and 3 at 3.37 Å), 7 Ca (3 at 3.61, 1 at 3.62 and 3 at 3.77 Å) and 3 In at 3.61 Å", "Ag": "8 Ca at 2.96 to 3.37 Å and 3 Ag at 3.54 Å", "In": "11 Ca (3 at 3.12, 6 at 3.61 and 2 at 3.94 Å)"}, "lowest_mixture_of_other_formulas": [{"formula": "Ca5Ag2In", "space_group": "I4/mcm", "share_of_atoms": 0.571, "formation_energy_eV_per_atom": -0.364, "structure_is_from": "Alexandria"}, {"formula": "CaAg", "space_group": "Cmcm", "share_of_atoms": 0.286, "formation_energy_eV_per_atom": -0.306, "structure_is_from": "the Materials Project"}, {"formula": "CaIn", "space_group": "I4/mmm", "share_of_atoms": 0.143, "formation_energy_eV_per_atom": -0.586, "structure_is_from": "the Materials Project"}], "energy_above_that_mixture_meV_per_atom": 62}, "notes_on_the_results": {"notes": ["No moments survive from a start with parallel spins."]}, "run_times": {"relaxation_and_ground_state": ["The learned potential PET-MAD, first guess at the structure, which DFT may not use (14 atoms): 9 s on 4 vCPUs (Intel Xeon).", "r²SCAN single point, 4 runs (14 atoms): from 8 s (147 k-points, light settings) to 38 s (50 k-points, spin-polarised) on 4 vCPUs, summing to 1.9 min.", "r²SCAN relaxation (14 atoms, 147 k-points, 5 steps): 17 s on 16 vCPUs (Intel Xeon).", "r²SCAN single point with band energies (14 atoms, 192 k-points, bands at 71 k-points): 13 s on 16 vCPUs (AMD EPYC).", "Together these used 16 vCPU-minutes."]}}